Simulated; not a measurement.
{"material": "amorphous Hf₆₆Y₃₄ oxynitride with 30% N", "family": "amorphous high-κ oxides", "design": {"base": "Hf", "second": "Y", "second_percent": 34, "third": null, "third_percent": 0, "fourth": null, "fourth_percent": 0, "nitrogen": 30}, "nominal_atomic_percent": {"Hf": 25.47, "N": 18.42, "O": 42.99, "Y": 13.12}, "method": "One cell of this glass, which learned potentials quenched from the melt and DFT then relaxed. One cell's values scatter about the glass's. Springs kept the hot anions from pairing. So fast a quench leaves more disorder than a real glass has, and the composition may really crystallise or unmix. VASP then calculated the cells in r²SCAN+rVV10 at one k-point, without spin. A cell counts as relaxed if no force is over 0.15 eV/Å. A learned potential proposes how the ions follow a strain or a field, and directions in which it slides are pinned. That can leave one cell's modulus a fifth too high. The moduli are Voigt's averages, an upper bound. Neighbours are counted within 1.32 times the cation's usual distance to its three nearest anions, and their means are over the cations. The mean bond length averages each kind of bond's median. The formation energy is from the elements' crystals and molecules, whose runs had their own cutoff and k-meshes, with no correction. The electrons' responses are plain r²SCAN's. The spectrum is of independent electrons on a finer mesh, with the empty bands raised by HSE06's shift. Tauc's line is fitted where α is 30,000 to 200,000 per cm, and no gap is given where it ends well below the cells' lowest transitions. The index is at 633 nm, from ε∞ in a finite field, with that spectrum's dispersion.", "check_against_measurements": {"summary": "Against measurements on dense films and bulk glasses of oxides and oxynitrides, this method's mean error, and its root-mean-square error in a change, were: density 1% low and 5% (45 cases); Young's modulus 18% low and 21% (29 cases); index 1% high and 3% (34 cases); dielectric constant κ 3% low and 37% (76 cases); Tauc gap 13% low and 23% (31 cases, and 1 with no value). Over amorphous materials of all sorts, they were 1% high and 2% for 50 bond lengths, and 1% high and 13% for 53 coordination numbers. No formation energy or thermal conductivity was compared.", "properties": {"density": {"bar": "met", "least_change_taken_as_resolved": "12%"}, "Young's modulus": {"bar": "missed, with an error in a change of 21% (23% among films), against a bar of 11% and 64% for predicting no change", "least_change_taken_as_resolved": "26%"}, "refractive index": {"bar": "missed, with an error in a change of 4.1% among films, against a bar of 3.5% and 19% for predicting no change", "least_change_taken_as_resolved": "7%"}, "dielectric constant κ": {"bar": "missed, with an error in a change of 37% (45% among films), against a bar of 15% and 90% for predicting no change", "least_change_taken_as_resolved": "57%"}, "Tauc gap": {"bar": "missed, with an error in a change of 23%, against a bar of 9% and 39% for predicting no change", "least_change_taken_as_resolved": "26%"}, "mean bond length": {"bar": "missed, with an error in a change of 2.7% among films, against a bar of 2% and 22% for predicting no change", "least_change_taken_as_resolved": "4%"}, "mean coordination number": {"bar": "missed, with an error in a change of 13% (15% among films), against a bar of 10% and 69% for predicting no change", "least_change_taken_as_resolved": "17%"}}}, "atoms_in_the_cell": {"Hf": 26, "N": 19, "O": 43, "Y": 13}, "density_g_per_cm3": 8.155, "youngs_modulus_gpa": 135.297, "mean_coordination": 5.949, "mean_bond_length_angstrom": 2.194, "formation_energy_ev_per_atom": -3.1, "bulk_modulus_gpa": 126.036, "shear_modulus_gpa": 51.207, "failures": [], "structure_from_the_learned_potential": {"cubic_cell_side_angstrom": 11.118, "positions_angstrom": {"Hf": [[1.712, 1.491, 6.335], [4.081, 10.074, 2.685], [1.986, 10.17, 8.912], [9.657, 5.328, 2.723], [8.533, 10.573, 6.714], [4.944, 2.798, 6.014], [6.788, 5.468, 0.141], [1.687, 7.811, 6.044], [2.023, 0.753, 0.94], [8.022, 0.043, 9.83], [1.053, 4.405, 0.784], [4.519, 6.907, 3.943], [9.866, 2.217, 6.975], [7.286, 8.19, 9.48], [11.104, 1.88, 9.973], [3.82, 4.066, 9.758], [3.946, 6.786, 0.609], [10.221, 8.113, 7.845], [4.651, 9.382, 10.517], [1.911, 6.767, 9.005], [1.119, 10.214, 3.487], [8.459, 2.868, 1.144], [5.341, 1.238, 0.467], [4.873, 0.685, 8.532], [9.441, 10.844, 1.52], [10.377, 2.104, 3.969]], "N": [[5.534, 5.001, 9.595], [5.89, 9.972, 9.079], [8.793, 9.484, 8.602], [4.168, 8.035, 2.255], [0.401, 1.504, 8.031], [5.711, 7.639, 10.984], [3.067, 2.718, 5.437], [8.271, 6.717, 10.533], [0.564, 6.565, 7.062], [0.201, 3.061, 5.612], [2.466, 5.536, 10.826], [8.307, 9.668, 0.253], [9.133, 0.986, 5.355], [2.837, 8.484, 10.022], [8.98, 3.857, 7.654], [9.383, 1.199, 10.97], [3.111, 0.045, 7.499], [7.738, 4.639, 1.936], [6.406, 1.42, 9.896]], "O": [[2.694, 6.556, 4.876], [2.201, 3.986, 2.464], [9.394, 8.856, 6.022], [0.529, 8.68, 4.57], [6.639, 1.952, 1.75], [6.51, 7.068, 3.7], [6.926, 9.815, 5.988], [5.465, 10.598, 3.973], [0.803, 0.561, 4.815], [9.051, 3.729, 4.24], [5.681, 0.994, 6.656], [5.031, 7.766, 5.706], [2.958, 9.81, 4.425], [3.69, 0.237, 10.401], [6.446, 7.338, 7.939], [7.985, 3.901, 10.472], [10.94, 5.942, 1.187], [11.042, 7.208, 9.592], [8.89, 7.252, 2.172], [5.984, 4.487, 6.528], [5.974, 2.646, 4.275], [3.726, 1.062, 2.074], [0.034, 5.623, 4.051], [0.43, 0.807, 2.258], [5.015, 5.353, 1.404], [8.219, 9.962, 3.051], [1.606, 2.48, 0.02], [2.952, 5.164, 8.238], [10.956, 3.902, 10.232], [0.797, 9.296, 7.595], [2.235, 10.031, 1.79], [4.65, 4.923, 4.065], [5.467, 10.305, 1.103], [0.968, 11.117, 10.437], [8.672, 6.308, 4.685], [4.303, 2.934, 0.294], [8.91, 1.378, 2.613], [10.732, 9.383, 2.127], [4.505, 2.732, 8.261], [8.477, 1.031, 8.064], [10.374, 3.473, 1.949], [8.944, 6.634, 7.519], [3.068, 7.758, 7.514]], "Y": [[7.34, 7.616, 5.981], [1.887, 4.517, 4.6], [9.64, 8.346, 3.875], [9.53, 5.248, 9.321], [4.687, 9.991, 5.957], [7.213, 0.795, 3.944], [10.047, 7.834, 0.4], [6.928, 8.475, 1.875], [6.999, 4.719, 4.138], [4.742, 6.182, 7.448], [10.04, 5.209, 5.996], [4.33, 3.38, 2.521], [6.921, 3.325, 8.596]]}}, "structure_relaxed_by_dft": {"cubic_cell_side_angstrom": 11.119, "positions_angstrom": {"Hf": [[1.715, 1.499, 6.32], [4.075, 10.078, 2.671], [1.956, 10.24, 8.928], [9.664, 5.318, 2.728], [8.546, 10.56, 6.707], [4.948, 2.817, 6.007], [6.796, 5.486, 0.162], [1.705, 7.822, 6.054], [2.002, 0.747, 0.939], [8.025, 0.052, 9.836], [1.064, 4.411, 0.78], [4.534, 6.893, 3.933], [9.893, 2.198, 6.996], [7.288, 8.199, 9.477], [11.088, 1.882, 9.996], [3.822, 4.081, 9.747], [3.945, 6.805, 0.623], [10.221, 8.103, 7.852], [4.634, 9.383, 10.474], [1.902, 6.791, 9.005], [1.121, 10.213, 3.497], [8.43, 2.852, 1.151], [5.316, 1.233, 0.45], [4.866, 0.697, 8.495], [9.447, 10.846, 1.543], [10.379, 2.098, 3.961]], "N": [[5.541, 5.007, 9.591], [5.888, 9.991, 9.046], [8.801, 9.466, 8.603], [4.137, 8.035, 2.268], [0.429, 1.474, 8.058], [5.704, 7.657, 10.992], [3.071, 2.72, 5.42], [8.276, 6.733, 10.534], [0.58, 6.563, 7.061], [0.205, 3.045, 5.622], [2.463, 5.556, 10.811], [8.322, 9.674, 0.26], [9.137, 0.979, 5.366], [2.795, 8.514, 10.013], [9.009, 3.835, 7.684], [9.358, 1.215, 10.996], [3.102, 0.04, 7.477], [7.736, 4.639, 1.942], [6.397, 1.426, 9.886]], "O": [[2.723, 6.562, 4.894], [2.216, 4.018, 2.454], [9.406, 8.845, 6.026], [0.545, 8.674, 4.581], [6.602, 1.959, 1.739], [6.522, 7.095, 3.697], [6.939, 9.819, 5.958], [5.492, 10.53, 3.945], [0.794, 0.567, 4.811], [9.067, 3.735, 4.248], [5.669, 0.99, 6.62], [5.047, 7.753, 5.698], [2.959, 9.855, 4.429], [3.653, 0.233, 10.353], [6.46, 7.343, 7.931], [7.969, 3.924, 10.487], [10.943, 5.94, 1.191], [11.032, 7.194, 9.598], [8.889, 7.249, 2.174], [6.007, 4.501, 6.51], [5.981, 2.637, 4.272], [3.725, 1.06, 2.055], [0.039, 5.643, 4.055], [0.412, 0.812, 2.276], [5.006, 5.357, 1.404], [8.252, 9.95, 3.066], [1.593, 2.484, 0.04], [2.952, 5.172, 8.233], [10.949, 3.9, 10.255], [0.809, 9.268, 7.632], [2.226, 10.037, 1.796], [4.652, 4.904, 4.072], [5.431, 10.3, 1.07], [0.906, 0.002, 10.481], [8.674, 6.29, 4.683], [4.281, 2.933, 0.275], [8.879, 1.379, 2.628], [10.737, 9.378, 2.142], [4.521, 2.745, 8.24], [8.512, 1.006, 8.073], [10.355, 3.458, 1.96], [8.964, 6.61, 7.506], [3.092, 7.762, 7.511]], "Y": [[7.337, 7.608, 5.972], [1.904, 4.534, 4.589], [9.662, 8.31, 3.886], [9.544, 5.257, 9.347], [4.691, 9.969, 5.954], [7.201, 0.768, 3.98], [10.057, 7.833, 0.421], [6.933, 8.517, 1.895], [7.012, 4.708, 4.147], [4.746, 6.186, 7.437], [10.049, 5.198, 6.01], [4.356, 3.364, 2.51], [6.935, 3.341, 8.602]]}}, "run_times": ["melt and quench on the learned potential PET-MAD-S 1.6 (with VASP's single points, to correct its pressure), 6 runs (96 to 101 atoms): 9,879 to 17,465 s each on 4 vCPUs (AMD EPYC).", "r²SCAN+rVV10 relaxation in VASP, 6 runs (96 to 101 atoms): 366 to 761 s each on 16 vCPUs (AMD EPYC, Intel Xeon).", "r²SCAN response to a field in VASP, 4 runs (101 atoms): 1,741 to 2,472 s each on 16 vCPUs (AMD EPYC, Intel Xeon).", "r²SCAN+rVV10 force constants in VASP, 4 runs (101 atoms): 807 to 977 s each on 16 vCPUs (AMD EPYC).", "r²SCAN+rVV10 elastic constants in VASP, 6 runs (96 to 101 atoms): 888 to 1,412 s each on 16 vCPUs (AMD EPYC, Intel Xeon).", "HSE06 levels in VASP, 4 runs (101 atoms): 336 to 464 s each on 16 vCPUs (AMD EPYC, Intel Xeon).", "r²SCAN optical spectrum in VASP, 4 runs (101 atoms): 485 to 883 s each on 16 vCPUs (AMD EPYC, Intel Xeon)."]}